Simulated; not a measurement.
{"formula": "KLi4Pd3F12", "space_group": "Im-3", "property": "magnetic ground state among collinear orders", "method": {"name": "r²SCAN", "program": "dft", "known_error": "On oxides and halides that come out as metals without a U in our tests, it told rightly whether a magnet has a net moment or is an antiferromagnet in 25 of 44, and gave moments to 32 of 38 that have no magnetic order. Its competing phases and elements may have used any of our builds. Put on one zero, their energies agreed within 0.13 meV per atom in nine of ten, but about one magnetic run in fifty ended in another state."}, "notes": ["The moments are spins alone, and a site's is that within a sphere whose radius is about 0.4 of its atom's shortest bond.", "Without a U, r²SCAN can turn an insulating oxide or halide with moments into a metal.", "r²SCAN can give a metal moments that are too large, or that the real one lacks, and can choose the wrong order."], "caution": "Some of these results are doubtful; see the notes after them.", "structure": {"cell": {"a": 7.616}, "sites": [["K", "2a", 0, 0, 0], ["Li", "8c", 0.25, 0.25, 0.25], ["Pd", "6b", 0, 0.5, 0.5], ["F", "24g", 0, 0.1792, 0.3124]], "relaxed_in": "r²SCAN", "starting_structure": "a calculated one from the Alexandria database"}, "values": {"magnetic_order": "ferromagnetic", "kind_of_order_is_decided_in_this_method": false, "net_moment_μB_per_formula_unit": 1.0, "magnetisation_T": 0.053, "site_moments_μB": {"Pd": 0.21}, "spin_polarisation_at_fermi_level_percent": -100, "whole_band_gap_of_the_insulating_spin_eV": 2.17, "list_of_orders": [{"order": "parallel spins", "energy_meV_per_magnetic_atom": 0}, {"order": "spins opposed in 1/3 of the Pd–Pd pairs at 3.81 Å", "energy_meV_per_magnetic_atom": 3.3}, {"order": "spins opposed in 2/3 of the Pd–Pd pairs at 3.81 Å", "energy_meV_per_magnetic_atom": 5.4}, {"order": "spins opposed in all of the Pd–Pd pairs at 3.81 Å", "energy_meV_per_magnetic_atom": 6.9}]}, "ground_state": {"method": "r²SCAN", "program": "dft", "energy_above_hull_meV_per_atom": 7}, "notes_on_the_results": {"notes": ["By their coarse meshes of k-points, the list's energies can be several meV off.", "The polarisation is averaged over about 0.1 eV, and is negative since it favours the minority spin.", "The magnetic order is undecided, since the lowest states are too close to rank with confidence. One of them has opposed spins and no net moment, and the values are for another.", "This is the lowest state found from five collinear starts. The list's distances and energies, per Pd, are from rougher runs with fewer k-points, on the structure relaxed from parallel spins. With the full k-points, and relaxed only where that promised a gain, the best other state lies 3.2 meV per Pd higher. The list leaves out the state without moments, which lies at +36.", "The ground state's Fermi level lies less than 0.1 eV above a gap of about 0.3 eV, with 2 electrons between them for every 20 atoms, and about 0.2 eV below a gap of about 1.6 eV, with 1 hole between them for every 20 atoms. A functional without exact exchange, or a high symmetry, can spread out a carrier that the real crystal traps. It is a half-metal, with its gap in the majority spin."]}}